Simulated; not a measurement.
{"formula": "RuB", "space_group": "P-6m2", "property": "orbital make-up of the electronic states", "method": {"name": "r²SCAN, with Löwdin's projections of the states", "program": "our DFT code", "known_error": "In our tests on 61 crystals, our DFT code and VASP agreed within 0.05 eV on a centre and 1 point on a share nine times in ten, but another choice of orbitals often changes a share by 10 to 60% of itself, and typically moves a centre by 0.1 eV, or by 0.3 for an early metal's d and 0.7 for a metal's p."}, "notes": ["Our DFT code projects the states on free atoms' orbitals, made orthogonal by Löwdin's method, and our own script averages over energy, so counts and shares are approximate.", "A shell's centre is the mean energy of the middle 80% of its filled states, over all its element's atoms, and its marks are the means around their 10% and 90% points. Its count includes its share of the bonds, so a formally empty shell has one too.", "Energies are from the Fermi level, and states are counted down to −12 eV, or −17 for B 2p. A shell may have gaps between its marks, so its centre is a mean and needn't be a level. Weight in a distant band can pull a mark far out, and the centre too.", "Densities of states are of both spins, and are converged to about 5%, except beside narrow peaks and in dips. Those at the Fermi level are averaged over about 0.1 eV, so beside a steep edge they take in its tail.", "The rest of the states lies in shells that aren't named, such as most elements' outer s, or in no orbital, as between the atoms. Most metals' empty p shells aren't projected on, so their neighbours' counts and shares take in part of that weight."], "values": {"filled_shells": {"Ru 4d": {"electrons_per_atom": 7.1, "centre_eV": -3.64, "lower_mark_eV": -7.2, "upper_mark_eV": -1.1}, "B 2p": {"electrons_per_atom": 2.2, "centre_eV": -4.33, "lower_mark_eV": -7.5, "upper_mark_eV": -1.8}}, "states_at_the_fermi_level_per_eV_per_atom": 0.25, "mean_states_per_eV_per_atom_in_ranges_from_the_fermi_level": {"−1.5 to 0 eV": 0.4, "−0.3 to 0 eV": 0.25, "0 to 0.3 eV": 0.28, "0 to 1.5 eV": 0.28}, "shares_at_the_fermi_level_percent": {"Ru 4d": 83, "B 2p": 13, "the rest": 4}, "states_at_the_fermi_level_per_eV_per_atom_of_its_element": {"Ru 4d": 0.42, "B 2p": 0.065}}, "structure": {"cell": {"a": 2.857, "c": 2.845}, "sites": [["Ru", "1a", 0, 0, 0], ["B", "1d", "1/3", "2/3", 0.5]], "relaxed_in": "r²SCAN", "starting_structure": "a calculated one from the Materials Cloud three-dimensional crystals database, as copied in the data set Massive Atomic Diversity"}, "ground_state": {"method": "r²SCAN", "program": "our DFT code", "energy_above_hull_meV_per_atom": 0, "magnetic_order": "none"}, "notes_on_the_results": {"notes": ["Within 1.5 eV of the Fermi level the density of states, per eV and atom and averaged over about 0.1 eV, is highest (0.51) at the lower end of that range. Within 1.5 eV of the Fermi level it is lowest (0.24) at +0.95 eV."]}, "run_times": {"this_property": ["Our DFT code, r²SCAN single point with density of states (2 atoms, 2,352 k-points, 15,548-point k-mesh for the density of states): 8 s on 4 vCPUs (AMD EPYC)."]}}